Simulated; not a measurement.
{"formula": "K3La3HfS8", "space_group": "R-3m", "property": "refractive index and optical absorption", "method": {"name": "r²SCAN+rVV10 by independent particles, moved to HSE06's gap, without excitons, local fields, phonons or spin–orbit coupling", "program": "dft", "known_error": "In our tests on 54 crystals with direct gaps over 1.2 eV, it missed the refractive index measured below the gap by 3% on average, while Abbe numbers were about a quarter too high, and absorption near the edge was often only half the measured."}, "notes": ["r²SCAN+rVV10 misplaces the f levels of La, so the transitions from or to them are unreliable.", "The onsets share the error of HSE06's gap. In our tests on 150 semiconductors to which it gave 1 to 4 eV, HSE06 missed the measured gap by 0.3 eV on average, and was up to about 1 eV too narrow in ionic ones.", "The remaining notes are on the crystal's structure and ground state.", "The gap in r²SCAN+rVV10 is typically 20 to 30% too narrow, by our tests."], "values": {"refractive_index_at_long_wavelengths": 2.18, "electronic_permittivity": 4.75, "refractive_index_at_589_nm": 2.3, "refractive_index_at_589_nm_by_polarisation": {"across c": 2.37, "along c": 2.16}, "birefringence_at_long_wavelengths": 0.166, "birefringence_at_589_nm": 0.212, "abbe_number": 12, "onset_of_direct_absorption_at_1_per_μm_eV": 3.25, "onset_above_band_gap_eV": 0.23, "onset_of_direct_absorption_at_10_per_μm_eV": 3.66, "direct_absorption_at_589_nm_per_μm": 0, "efficiency_of_an_ideal_solar_cell_0.5_μm_thick_by_direct_absorption_percent": 2.7}, "structure": {"cell": {"a": 8.288, "c": 22.039}, "sites": [["K", "9d", 0.5, 0, 0.5], ["La", "9e", 0.5, 0, 0], ["Hf", "3a", 0, 0, 0], ["S", "6c", 0, 0, 0.262], ["S", "18h", 0.1501, 0.8499, 0.0653]], "relaxed_in": "r²SCAN+rVV10", "starting_structure": "a calculated one from the Alexandria database"}, "ground_state": {"method": "r²SCAN+rVV10", "program": "dft", "energy_above_hull_meV_per_atom": 32, "magnetic_order": "none"}, "notes_on_the_results": {"notes": ["Every transition is moved up by 0.53 eV, which makes the least direct gap 3.01 eV, as in HSE06. That is also its band gap.", "The transition across r²SCAN+rVV10's least direct gap, at Γ, is weak: its Kane energy 2|p|²/m is 0.24 eV, as a mean over polarisations (0.36 across c and 0.00 along c). That is summed over the 2 transitions within about 0.03 eV of the lowest. The first transition at that point whose mean Kane energy is 1 eV or more lies 0.36 eV higher.", "Some polarisation reaches 1 per μm at 3.21 eV, and at 3.48 eV all of them do, a spread of 0.27 eV. By axis, it is first reached at 3.21 eV across c and 3.48 eV along c.", "Up to 10 eV, the mean ε₂, smoothed by 0.1 eV, has peaks of 5.8 at 4.2 eV, 4.8 at 6.2 eV and 7.1 at 7.2 eV.", "Sunlight (AM1.5G) offers 1.8 mA/cm² above the band gap of 3.01 eV, of which a film 500 nm thick on a mirror, with no reflection at its front, absorbs 1.1. With only the radiative loss of a perfect absorber with that gap, a film's efficiency would be 2.7%."]}, "run_times": {"this_property": ["HSE06 single point with band energies (15 atoms, 25 k-points, bands at 4 k-points): 49 s on 16 vCPUs (Intel Xeon).", "r²SCAN+rVV10 single point with independent-particle optics (15 atoms, 50 k-points, 186 bands, k·p interpolation between the k-points): 86 s on 4 vCPUs (Intel Xeon).", "r²SCAN+rVV10 single point with independent-particle optics (15 atoms, 50 k-points, 1 k-point for the optics, 70 empty bands): 38 s on 4 vCPUs (Intel Xeon).", "Together these used 21 vCPU-minutes."]}}